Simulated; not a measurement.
{"film": "amorphous In–Ga oxide (In:Ga = 2:1)", "defect": "one added H", "method": "Plane-wave PAW DFT in VASP 6.6.1, with the potentials In_d, Ga_d_GW, Zn, O and H, at 450 eV, in a periodic amorphous cell of about 72 metal atoms, made self-consistent at the one k-point (¼, ¼, ¼). Each run begins with a rough one in PBEsol, which in a charged cell gives a BRMIX warning, as it starts from neutral atoms. Every run is a single point at a structure that r²SCAN relaxed in our DFT code, in a cell that a learned potential had quenched. A defect's structure is a minimum from a search about one site. It needn't be the lowest there, nor its charge the stable one. The cell has one defect for about 100 O, and a uniform background cancels any charge. Its O are matched to the perfect film's by the least movement, which also names any vacant site, and a distance from the defect is from the nearest of that site and its H. r²SCAN and LAK are meta-GGAs, and HSE06 is a screened hybrid. A quadrupole coupling, as NMR sees it, is C_Q = eQV_zz/h, where V_zz is the largest principal value in size of the electric field gradient at the nucleus, with the atoms at rest and no spin. η is that tensor's asymmetry, from 0 to 1, and near 1 the sign of C_Q means little. Q is 2.85783 for ²H, −25.58 for ¹⁷O, 772 for ¹¹⁵In, 107 for ⁷¹Ga and 122 for ⁶⁷Zn, in mb (Pyykkö, Mol. Phys. 116, 1328, 2018), the last good to 8%. The cores are frozen, so their polarisation is left out. The atoms described are any H, any hydroxyl's O, the nearest metal to any H on metal and, where electrons are trapped, the nearby metal or pair of metals whose spheres gain most s electrons in r²SCAN. Beside an H, those must also match the metals that hold the electrons in our DFT code. If that leaves no O or no metal, the most changed one is added, which is that within 4 Å whose 1s level the defect moves most, up or down. In, Ga and Zn count as bonded to O within 2.65, 2.35 and 2.5 Å, and to H within 2.45, 2.2 and 2.25, and H to O within 1.3.", "film's_making": "The film is modelled by 8 cubic, periodic and stoichiometric cells of 180 atoms, with no surface and no hydrogen of their own. A learned potential cooled each from a melt, at 10 K/ps from 1,900 to 700 K, at no pressure. r²SCAN relaxed the cells to zero pressure, though a cube keeps a shear stress of about 1 GPa, and aged them: it put a vacancy (neutral, and +2) or a proton at each O, or a hydride beside each metal atom, relaxed, undid that and relaxed again, and kept any form that was over 0.04 eV lower with no O–O or metal–metal bond. A wider search can still find lower ones. A sputtered or ALD film isn't made so, and its structure may differ.", "known_errors": "Against PySCF's r²SCAN with all electrons in 11 small molecules, the gradients at In, Ga and Zn were on average 10 to 12% too small with the usual potentials, and 2 to 4% with semicore ones, which free the next s and p shells. With either they were about 4% too small at O, and 3% too large at H. In four cells of amorphous InGaZnO₄, semicore potentials raised In's by 10%, Ga's by 9% and Zn's by 4%. No value here is corrected for that. In five defects' cells with the usual potentials, a cutoff of 600 eV or four k-points moved an element's in r²SCAN by under 1% on average. No larger cell was tried, and no second code has repeated a film.", "lab_check": "Against seven measured couplings of Zn, Ga and O in crystalline oxides and hydroxides, r²SCAN's median miss was 20%, which misses our bar of 15%, LAK's 20% and HSE06's 18%. r²SCAN's were 20 to 26% too small at three Ga, 43% at the one Zn, and up to 17% too large at three O. With semicore potentials, which we tried afterwards, its median miss was 18%. We found none at In or H, or in a film.", "series": "Quadrupole couplings: added H atoms in amorphous In–Ga oxide (In:Ga = 2:1)", "cell": {"name": "cell 2, site 110", "atoms_with_no_defect": "In48 Ga24 O108", "side_Å": 13.15, "film's_density_g/cm³": 6.44}, "charge": "−1", "hydrogen_is": "H on metal", "atoms_within_4_Å_of_the_defect_or_described_below,_by_their_numbers_in_this_cell,_xyz_in_Å": "H 180: 0.00 0.00 0.00; In 43: -0.87 -1.52 0.07; O 139: 0.68 1.89 0.80; In 46: -0.95 1.82 -0.86; Ga 67: 1.34 0.44 1.79; O 94: 0.01 0.61 -2.33; In 39: 2.10 -0.36 -1.44; O 178: 1.25 -2.16 -0.68; O 126: -1.96 -0.57 1.74; O 110: 0.87 -1.25 2.31; O 141: -2.54 -0.09 -1.15; O 144: 2.77 -0.18 0.71; O 128: -1.05 -2.40 -1.92; O 153: -2.02 2.41 0.91; Ga 55: -2.51 1.08 2.15; In 16: -1.57 -0.67 -3.07; In 26: 2.38 -2.42 1.15; O 142: 2.53 1.59 -2.00; O 132: -1.43 -3.24 1.06; O 89: 0.45 3.26 -1.82; In 42: 2.04 3.15 -0.30; O 102: 1.17 1.44 3.38; Ga 58: 0.62 -2.95 -2.43; Ga 54: 0.95 1.94 -3.31", "about_this_form": ["This form came from a search for H on metal, which usually isn't the lowest at this charge: in r²SCAN a hydroxyl beside a metal–metal bond is often lower."], "nuclei": [{"nucleus": "²H of atom 180", "is": "an H on metal", "neighbours_(and_how_many_O_each_metal_has)": "In at 1.76 Å (5 O), In at 2.22 Å (6 O); nearest O at 2.16 and 2.41 Å", "C_Q_MHz": {"r²SCAN": 0.05, "LAK": 0.052, "HSE06": 0.051}, "η": {"r²SCAN": 0.32, "LAK": 0.33, "HSE06": 0.34}}, {"nucleus": "¹⁷O of atom 141", "is": "the most changed O within 4 Å", "neighbours_(and_how_many_O_each_metal_has)": "Ga at 1.91 Å (5 O), In at 2.23 Å (6 O), In at 2.47 Å (6 O), In at 2.50 Å (6 O), In at 2.52 Å (5 O)", "from_the_defect_Å": 2.79, "in_the_perfect_film": "Ga at 1.94 Å (5 O), In at 2.20 Å (5 O), In at 2.22 Å (6 O), In at 2.44 Å (6 O)", "moved_from_there_Å": 0.29, "in_the_perfect_film_in_r²SCAN": {"C_Q_MHz": 3.56, "η": 0.68}, "C_Q_MHz": {"r²SCAN": -3.24, "LAK": -3.15, "HSE06": -3.29}, "η": {"r²SCAN": 0.87, "LAK": 0.86, "HSE06": 0.87}}, {"nucleus": "¹¹⁵In of atom 43", "is": "the nearest metal to an H on metal", "neighbours": "O at 2.06, 2.18, 2.21, 2.34 and 2.52 Å; H at 1.76 Å; nearest metal Ga at 3.25 Å", "from_the_defect_Å": 1.76, "in_the_perfect_film": "O at 2.06, 2.07, 2.18, 2.19 and 2.20 Å; nearest metal Ga at 3.17 Å", "moved_from_there_Å": 0.12, "in_the_perfect_film_in_r²SCAN": {"C_Q_MHz": 177, "η": 0.56}, "C_Q_MHz": {"r²SCAN": -384, "LAK": -386, "HSE06": -401}, "η": {"r²SCAN": 0.97, "LAK": 0.96, "HSE06": 0.97}}], "other_atoms_within_4_Å": {"columns": "the atom (and its neighbours), its distance from the defect in Å, C_Q in MHz in the perfect film in r²SCAN, the same here in r²SCAN, LAK and HSE06, and η here in r²SCAN", "rows": ["O 139 (In3Ga) 2.16 3.25 -2.32 -2.25 -2.39 0.68", "In 46 (6 O and 1 H, was 6 O) 2.22 202 -221 -219 -232 0.67", "Ga 67 (4 O) 2.28 30.5 33.8 33.9 34.7 0.40", "O 94 (In3Ga) 2.41 -1.28 1.51 1.40 1.64 0.80", "In 39 (6 O) 2.57 -352 -318 -317 -337 0.12", "O 178 (In3Ga, was In3) 2.58 4.46 3.00 2.86 3.12 0.31", "O 126 (In2Ga) 2.68 6.17 5.73 5.34 5.96 0.71", "O 110 (In2Ga) 2.77 -3.86 -3.35 -3.16 -3.51 0.93", "O 144 (In3Ga) 2.87 3.38 3.34 3.19 3.42 0.10", "O 128 (In3Ga) 3.25 -2.27 -2.19 -2.10 -2.24 0.80", "O 153 (In3Ga) 3.27 -1.65 2.26 2.10 2.40 0.66", "Ga 55 (4 O) 3.48 -16.2 16.6 16.6 17.3 0.83", "In 16 (6 O) 3.52 143 129 128 136 0.80", "In 26 (6 O) 3.58 109 97 97 103 0.34", "O 142 (In3Ga) 3.60 -3.42 -3.89 -3.62 -4.09 0.26", "O 132 (In2Ga2) 3.70 2.28 2.79 2.58 2.90 0.84", "O 89 (In2Ga2) 3.76 -2.94 3.24 3.02 3.37 0.90", "In 42 (6 O) 3.76 196 279 278 294 0.41", "O 102 (In2Ga2) 3.85 -3.17 -3.16 -3.10 -3.18 0.38", "Ga 58 (5 O, was 4 O) 3.87 25.5 27.2 27.6 28.1 0.69", "Ga 54 (6 O) 3.96 17.4 -17.0 -17.3 -17.5 0.86"]}, "run_times": ["r²SCAN ground state, with core levels and field gradients, in VASP, 2 runs (180 to 181 atoms): 661 to 943 s each on 16 vCPUs (AMD EPYC, Intel Xeon).", "LAK ground state, with core levels and field gradients, in VASP (181 atoms): 904 s on 16 vCPUs (Intel Xeon).", "HSE06 ground state, with core levels and field gradients, in VASP (181 atoms): 3,185 s on 16 vCPUs (AMD EPYC)."]}